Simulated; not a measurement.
{"material": "amorphous Zr₀.₆Y₀.₄O₁.₈ on monolayer MoS₂", "family": "amorphous insulators on monolayer channels", "design": {"channel": "MoS2", "host": "Zr", "guest": "Y", "share": 0.4, "nitrogen": 0}, "what": "one cell of amorphous Zr₀.₆Y₀.₄O₁.₈", "formula": "Y14Zr21O63", "method": "Quenched from the melt with the learned potential PET-MAD, which also gave the vibrations, and relaxed with its cell in r²SCAN (our DFT code). The gap with vibrations is from one snapshot, so its difference from the gap at rest is noisy. A gap is at Γ. It passes over one filled level for every 20 anions, and up to as many empty ones that are spread over fewer than ten atoms. The optical permittivity is from r²SCAN in VASP.", "check_against_measurements": {"summary": "This method failed its check, against 20 barriers for holes by photoemission on MoS₂ and WS₂ of one or more layers. A change of insulator was 1.31 eV off (root mean square), where 0.5 was allowed and predicting no change gives 1.28. The values were 1.0 eV off, and the worst, one each of TiO₂ and ZnO, 2.5 eV. Three changes of channel on silica were 0.95 eV off, against 0.57. Six conduction edges by internal photoemission were from 0.4 eV too low to 1.4 eV too high. These figures are from before hydrogen was tethered to the anions in the melt. The channel's gap, which the barrier for electrons subtracts, is unchecked, as are the density, the permittivity and the bonds.", "properties": {}}, "caveats": ["By our own rule, a cell is partly crystallised if its cations' strongest Bragg peak is over half a perfect crystal's. Glassy ones have 0.15 to 0.4 of it, and some lie between.", "The hybrid's gaps of these glasses can miss those of real films by about 2 eV either way. Silica's is 9.9 eV against a measured 8.9 (Afanas'ev and Stesmans, 2000)."], "quench_ps": 13.8, "partly_crystallised": false, "density_g_cm3": 5.189, "optical_permittivity_zz": 4.188, "gap_ev": {"r2scan": 4.233, "hse06": 5.307, "dielectric_dependent_pbe0": 5.967, "dielectric_dependent_pbe0_with_vibrations": 5.675}, "cations": {"Y": {"anions_around": 6.643, "median_bond_angstrom": 2.296}, "Zr": {"anions_around": 6.286, "median_bond_angstrom": 2.116}}, "largest_force_left_ev_angstrom": 0.036, "structure_from_learned_potential": {"lattice_angstrom": [[11.028, 0.0, 0.0], [0.0, 11.028, 0.0], [0.0, 0.0, 11.028]], "sites_fractional": [["Y", 0.9122, 0.5427, 0.0745], ["Y", 0.1778, 0.1589, 0.922], ["Y", 0.9499, 0.8528, 0.8774], ["Zr", 0.9739, 0.1463, 0.1349], ["Zr", 0.3544, 0.6435, 0.2318], ["O", 0.1349, 0.6931, 0.1292], ["O", 0.3219, 0.0386, 0.8228], ["Y", 0.8598, 0.8839, 0.224], ["O", 0.0298, 0.1685, 0.4985], ["O", 0.0146, 0.8429, 0.3725], ["O", 0.5843, 0.2758, 0.1953], ["O", 0.7049, 0.7731, 0.6046], ["O", 0.07, 0.2489, 0.2672], ["Y", 0.5151, 0.4608, 0.4592], ["O", 0.2817, 0.2799, 0.0565], ["O", 0.9062, 0.5129, 0.7243], ["O", 0.2374, 0.5398, 0.3131], ["O", 0.5487, 0.4868, 0.959], ["Zr", 0.3789, 0.4078, 0.9515], ["O", 0.7933, 0.2706, 0.4439], ["Zr", 0.9779, 0.3794, 0.8305], ["O", 0.163, 0.848, 0.9369], ["Y", 0.2173, 0.8903, 0.1221], ["O", 0.8439, 0.6873, 0.1993], ["Zr", 0.047, 0.6197, 0.6504], ["O", 0.6839, 0.6043, 0.4096], ["Zr", 0.2037, 0.9113, 0.7561], ["Zr", 0.4239, 0.1921, 0.1733], ["O", 0.7308, 0.4734, 0.1478], ["O", 0.6762, 0.1996, 0.879], ["O", 0.7429, 0.8692, 0.3793], ["O", 0.0921, 0.4695, 0.985], ["O", 0.5064, 0.7464, 0.7865], ["O", 0.4717, 0.6566, 0.5067], ["O", 0.9814, 0.6706, 0.9328], ["Zr", 0.6778, 0.3381, 0.0249], ["Zr", 0.452, 0.0901, 0.4848], ["O", 0.13, 0.0624, 0.0987], ["O", 0.3837, 0.7688, 0.065], ["O", 0.1743, 0.7198, 0.7597], ["Zr", 0.5918, 0.7842, 0.4535], ["O", 0.9979, 0.4764, 0.2443], ["O", 0.9472, 0.5623, 0.4893], ["O", 0.0063, 0.2416, 0.9762], ["Zr", 0.1645, 0.6431, 0.9517], ["Y", 0.7002, 0.1526, 0.2983], ["Zr", 0.667, 0.6203, 0.2238], ["Zr", 0.5203, 0.8994, 0.1407], ["O", 0.0836, 0.9498, 0.5967], ["O", 0.8154, 0.0541, 0.6068], ["Y", 0.6143, 0.908, 0.7251], ["O", 0.4992, 0.5349, 0.2652], ["O", 0.1036, 0.2483, 0.7492], ["O", 0.3829, 0.018, 0.1079], ["O", 0.3143, 0.1962, 0.5591], ["O", 0.3089, 0.861, 0.6128], ["Zr", 0.4813, 0.1447, 0.8422], ["Zr", 0.7356, 0.0495, 0.9718], ["O", 0.165, 0.6844, 0.5168], ["O", 0.5301, 0.9343, 0.5371], ["O", 0.4941, 0.2575, 0.9945], ["O", 0.1515, 0.3642, 0.4905], ["O", 0.776, 0.9337, 0.8352], ["O", 0.829, 0.4123, 0.9415], ["Y", 0.8799, 0.8817, 0.529], ["Zr", 0.9829, 0.1222, 0.6635], ["Zr", 0.2448, 0.349, 0.649], ["O", 0.2753, 0.0281, 0.403], ["O", 0.9026, 0.9758, 0.0407], ["O", 0.3772, 0.4616, 0.6058], ["O", 0.262, 0.7957, 0.3043], ["O", 0.8704, 0.267, 0.7078], ["O", 0.0552, 0.0189, 0.8101], ["O", 0.3182, 0.5294, 0.0823], ["O", 0.5671, 0.2281, 0.4648], ["O", 0.3219, 0.2716, 0.2986], ["O", 0.9345, 0.7598, 0.6796], ["Zr", 0.4926, 0.667, 0.9447], ["Y", 0.0662, 0.6471, 0.3311], ["Y", 0.9625, 0.3652, 0.4127], ["Zr", 0.1946, 0.868, 0.4656], ["O", 0.345, 0.2888, 0.8119], ["O", 0.6177, 0.7312, 0.066], ["O", 0.5558, 0.1221, 0.6778], ["O", 0.5099, 0.0601, 0.3005], ["O", 0.7867, 0.1992, 0.0957], ["O", 0.8854, 0.0727, 0.2783], ["Y", 0.7714, 0.5807, 0.5983], ["Y", 0.3492, 0.6557, 0.6606], ["O", 0.52, 0.776, 0.2767], ["Y", 0.1776, 0.4038, 0.1789], ["O", 0.1386, 0.48, 0.7371], ["Zr", 0.7104, 0.2411, 0.6045], ["Zr", 0.1892, 0.1935, 0.4096], ["O", 0.6813, 0.9794, 0.1406], ["O", 0.5571, 0.9916, 0.9226], ["O", 0.3409, 0.577, 0.862], ["O", 0.657, 0.4175, 0.6068]]}, "structure_after_r2scan": {"lattice_angstrom": [[11.092, 0.039, -0.195], [0.039, 11.053, 0.217], [-0.195, 0.217, 10.889]], "sites_fractional": [["Y", 0.9096, 0.5417, 0.0734], ["Y", 0.1771, 0.1553, 0.9243], ["Y", 0.9495, 0.8578, 0.8818], ["Zr", 0.9747, 0.1439, 0.1363], ["Zr", 0.3555, 0.6453, 0.2307], ["O", 0.1564, 0.6907, 0.1386], ["O", 0.3173, 0.0355, 0.8274], ["Y", 0.8608, 0.88, 0.2259], ["O", 0.0229, 0.1782, 0.4943], ["O", 0.0162, 0.8373, 0.3735], ["O", 0.5876, 0.2725, 0.1967], ["O", 0.7089, 0.7753, 0.6018], ["O", 0.065, 0.2521, 0.2615], ["Y", 0.5099, 0.4602, 0.4603], ["O", 0.279, 0.2788, 0.0573], ["O", 0.9051, 0.5299, 0.7396], ["O", 0.252, 0.5365, 0.3207], ["O", 0.547, 0.4763, 0.9588], ["Zr", 0.3768, 0.3994, 0.951], ["O", 0.7841, 0.271, 0.4406], ["Zr", 0.9771, 0.3798, 0.8319], ["O", 0.1603, 0.8495, 0.9398], ["Y", 0.2247, 0.8913, 0.1248], ["O", 0.8404, 0.6873, 0.195], ["Zr", 0.0457, 0.6262, 0.6577], ["O", 0.687, 0.6133, 0.4065], ["Zr", 0.2, 0.9106, 0.757], ["Zr", 0.428, 0.1879, 0.1808], ["O", 0.7332, 0.4687, 0.1502], ["O", 0.6695, 0.1987, 0.8724], ["O", 0.7414, 0.8855, 0.379], ["O", 0.0892, 0.4713, 0.9878], ["O", 0.5061, 0.7384, 0.7799], ["O", 0.473, 0.6609, 0.5002], ["O", 0.9868, 0.6781, 0.9464], ["Zr", 0.6774, 0.3368, 0.0264], ["Zr", 0.4489, 0.0966, 0.4924], ["O", 0.1307, 0.0595, 0.1046], ["O", 0.3823, 0.7632, 0.0504], ["O", 0.1794, 0.7179, 0.7665], ["Zr", 0.5918, 0.7898, 0.4444], ["O", 0.0062, 0.4825, 0.2471], ["O", 0.9497, 0.5615, 0.4963], ["O", 0.0048, 0.2378, 0.9717], ["Zr", 0.1698, 0.6431, 0.9587], ["Y", 0.7067, 0.1413, 0.2998], ["Zr", 0.6678, 0.617, 0.2199], ["Zr", 0.5253, 0.8895, 0.1057], ["O", 0.0858, 0.96, 0.5908], ["O", 0.8134, 0.0626, 0.6069], ["Y", 0.6121, 0.9014, 0.7222], ["O", 0.5022, 0.5348, 0.2611], ["O", 0.1031, 0.2493, 0.7489], ["O", 0.39, 0.0139, 0.1102], ["O", 0.3047, 0.193, 0.5648], ["O", 0.3064, 0.8629, 0.6172], ["Zr", 0.4752, 0.1404, 0.8403], ["Zr", 0.7355, 0.0497, 0.9707], ["O", 0.1692, 0.6842, 0.524], ["O", 0.5255, 0.9312, 0.5329], ["O", 0.4925, 0.2455, 0.9953], ["O", 0.1486, 0.3662, 0.4803], ["O", 0.7725, 0.9361, 0.8369], ["O", 0.8276, 0.4081, 0.9434], ["Y", 0.8811, 0.8926, 0.5288], ["Zr", 0.9816, 0.1302, 0.6621], ["Zr", 0.2398, 0.3512, 0.6448], ["O", 0.2716, 0.03, 0.4011], ["O", 0.9029, 0.9772, 0.0438], ["O", 0.3722, 0.462, 0.6021], ["O", 0.2696, 0.7955, 0.312], ["O", 0.8724, 0.2779, 0.7009], ["O", 0.053, 0.0203, 0.8087], ["O", 0.3192, 0.5266, 0.0794], ["O", 0.5523, 0.246, 0.4802], ["O", 0.3195, 0.2675, 0.3004], ["O", 0.9438, 0.7746, 0.685], ["Zr", 0.4881, 0.6543, 0.9383], ["Y", 0.0785, 0.6427, 0.3394], ["Y", 0.9558, 0.3669, 0.4114], ["Zr", 0.1938, 0.8716, 0.4645], ["O", 0.3436, 0.2849, 0.8096], ["O", 0.6194, 0.723, 0.0504], ["O", 0.5501, 0.1112, 0.6781], ["O", 0.511, 0.0758, 0.318], ["O", 0.7867, 0.1939, 0.0973], ["O", 0.8931, 0.0666, 0.2838], ["Y", 0.7709, 0.582, 0.5974], ["Y", 0.3482, 0.6557, 0.6531], ["O", 0.5285, 0.7773, 0.2611], ["Y", 0.183, 0.4044, 0.1832], ["O", 0.1336, 0.4762, 0.7329], ["Zr", 0.705, 0.2435, 0.6047], ["Zr", 0.1844, 0.1927, 0.4097], ["O", 0.68, 0.9765, 0.1398], ["O", 0.5565, 0.9812, 0.9227], ["O", 0.3406, 0.5664, 0.8549], ["O", 0.6582, 0.4222, 0.608]]}, "run_times": ["r²SCAN and HSE06 on the channel in our DFT code, 2 runs (3 to 12 atoms): 8 to 30 s each on 16 vCPUs (AMD EPYC, Intel Xeon).", "melt, quench and vibrations of the glass with PET-MAD, 6 runs (98 atoms): 1,517 to 1,562 s each on 4 vCPUs (AMD EPYC).", "r²SCAN relaxation of the glass in our DFT code, 6 runs (98 atoms): 111 to 409 s each on 16 vCPUs (AMD EPYC).", "levels of the glass in our DFT code, once with HSE06 and twice with dielectric-dependent PBE0, 6 runs (98 atoms): 197 to 481 s each on 16 vCPUs (AMD EPYC, Intel Xeon).", "melt and quench of the film with PET-MAD, 16 runs (124 atoms): 1,610 to 2,078 s each on 4 vCPUs (AMD EPYC).", "relaxation of the sheet on the film with PET-MAD and D3, 16 runs (160 atoms): 314 to 682 s each on 4 vCPUs (AMD EPYC, Intel Xeon).", "r²SCAN+rVV10 relaxation of the stack in our DFT code, 16 runs (160 atoms): 63 to 151 s each on 16 vCPUs (AMD EPYC, Intel Xeon)."]}